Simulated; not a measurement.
{"formula": "Y3Cr8Al28", "space_group": "C2/m", "property": "relaxed structure and formation energy", "method": {"name": "r²SCAN", "program": "dft", "known_error": "On magnetic metals in our tests, it missed measured formation enthalpies by 0.08 eV per atom and volumes by 2% on average. Its competing phases and elements may have used any of our builds. Put on one zero, their energies agreed within 0.13 meV per atom in nine of ten, but about one magnetic run in fifty ended in another state."}, "notes": ["A learned potential took the relaxation's first steps, and DFT finished it. No distortion of lower symmetry was looked for, except any that an order of spins or orbitals brings, so the crystal may be unstable against one.", "The hull is built from a list of measured and predicted phases of these elements, in the same method. Most of those were relaxed by a learned potential and then loosely by DFT, which in a few left the potential's cell as it was.", "In our tests the cohesive energies of 22 transition metals missed by 0.4 eV per atom on average, and a compound carries its elements' errors in proportion.", "The states at the Fermi level are averaged over about 0.1 eV.", "A label such as Y1 counts that element's sites, in the structure's order.", "Our list of phases has no other structure of this formula, so none was compared.", "The relaxed crystal is itself among the listed phases, one from the Materials Project.", "r²SCAN puts the magnetic metals Cr, Fe and Co too low in energy beside many of their compounds, so one that has been made can seem unstable, most of all where that element is among its competing phases. In our tests, the formation energies of CoSb, Co₂P, Zr₂Co, HfCo₂, FeGe, FeSi and Cr₃Si lay about 0.1 to 0.2 eV per atom above measured ones, but those of Pt's alloys with Cr or Fe (CrPt₃, FePt, FePt₃ and Fe₃Pt) lay about as far below.", "r²SCAN can give a metal moments that are too large, or that the real one lacks, and can choose the wrong order."], "values": {"formation_energy_eV_per_atom": -0.237, "energy_above_hull_meV_per_atom": 53, "cohesive_energy_eV_per_atom": 3.85, "band_gap_eV": 0.0, "states_at_fermi_level_per_eV_per_atom": 0.36, "unenhanced_sommerfeld_coefficient_mJ_per_K2_per_mol_of_atoms": 0.85, "density_g_per_cm3": 3.75, "volume_Å3_per_atom": 16.31, "magnetic_order": "antiferromagnetic", "kind_of_order_is_decided_in_this_method": true, "net_moment_μB_per_formula_unit": 0.0, "dimensions_of_bonding": 3, "is_polar": false, "nearest_neighbours_Å": {"Cr–Al": 2.58, "Al–Al": 2.6, "Y–Al": 3.14}, "neighbours": {"Y1": "14 Al at 3.16 to 3.42 Å and 6 Cr (2 at 3.45 and 4 at 3.46 Å)", "Y2": "15 Al at 3.14 to 3.47 Å and 5 Cr (2 at 3.43, 2 at 3.49 and 1 at 3.53 Å)", "Cr1 and Cr3": "8 Al at 2.58 to 2.76 Å, 2 Cr at 2.60 Å and 2 Y at 3.43 to 3.49 Å [icosahedron]", "Cr2": "10 Al (6 at 2.60 and 4 at 2.78 Å) and 2 Y at 3.45 and 3.53 Å [icosahedron]", "Al1 and Al2": "10 Al at 2.60 to 2.87 Å and 2 Y at 3.37 to 3.39 Å [icosahedron]", "Al3": "2 Cr at 2.60 Å, 8 Al (4 at 2.67, 2 at 2.79 and 2 at 2.80 Å) and 2 Y at 3.42 and 3.47 Å [icosahedron]", "Al4 and Al7": "3 Cr at 2.58 to 2.60 Å, 7 Al at 2.67 to 2.92 Å and 2 Y at 3.29 to 3.33 Å [distorted icosahedron]", "Al5 and Al6": "3 Cr at 2.68 to 2.78 Å, 10 Al at 2.71 to 3.27 Å and 1 Y at 3.16 to 3.20 Å", "Al8": "2 Cr at 2.58 and 2.59 Å, 8 Al at 2.67 to 3.00 Å and 2 Y at 3.22 and 3.24 Å [distorted icosahedron]", "Al9": "2 Cr at 2.68 and 2.71 Å, 11 Al at 2.69 to 3.34 Å and 1 Y at 3.14 Å"}, "lowest_mixture_of_other_formulas": [{"formula": "CrAl3", "space_group": "I4/mmm", "share_of_atoms": 0.718, "formation_energy_eV_per_atom": -0.201, "structure_is_from": "the Materials Project"}, {"formula": "YAl2", "space_group": "Fd-3m", "share_of_atoms": 0.231, "formation_energy_eV_per_atom": -0.581, "structure_is_from": "the Materials Project"}, {"formula": "CrAl", "space_group": "Pm-3m", "share_of_atoms": 0.051, "formation_energy_eV_per_atom": -0.232, "structure_is_by_analogy": true}], "energy_above_that_mixture_meV_per_atom": 53}, "structure": {"cell": {"a": 5.197, "b": 12.822, "c": 19.231, "beta": 96.9}, "sites": [["Y", "2a", 0, 0, 0], ["Y", "4i", 0.3274, 0, 0.6634], ["Cr", "4e", 0.25, 0.25, 0], ["Cr", "4i", 0.3346, 0, 0.1662], ["Cr", "8j", 0.0817, 0.248, 0.6682], ["Al", "2c", 0, 0, 0.5], ["Al", "2d", 0, 0.5, 0.5], ["Al", "4i", 0.1652, 0, 0.8332], ["Al", "8j", 0.0314, 0.3869, 0.0737], ["Al", "8j", 0.0654, 0.1766, 0.1156], ["Al", "8j", 0.1052, 0.3235, 0.2178], ["Al", "8j", 0.1413, 0.1127, 0.2595], ["Al", "8j", 0.2039, 0.1118, 0.4032], ["Al", "8j", 0.2214, 0.3184, 0.4467]], "relaxed_in": "r²SCAN", "before_relaxation": {"source": "a calculated one from the Materials Project", "space_group": "C2/m", "cell": {"a": 5.131, "b": 12.806, "c": 19.19, "beta": 97.35}, "sites": [["Y", "2a", 0, 0, 0], ["Y", "4i", 0.3341, 0, 0.6663], ["Cr", "4e", 0.25, 0.25, 0], ["Cr", "4i", 0.3342, 0, 0.1673], ["Cr", "8j", 0.0845, 0.2464, 0.667], ["Al", "2c", 0, 0, 0.5], ["Al", "2d", 0, 0.5, 0.5], ["Al", "4i", 0.1667, 0, 0.8338], ["Al", "8j", 0.0252, 0.3866, 0.0718], ["Al", "8j", 0.0644, 0.1744, 0.1109], ["Al", "8j", 0.1024, 0.3257, 0.2223], ["Al", "8j", 0.1421, 0.1135, 0.2607], ["Al", "8j", 0.2029, 0.1135, 0.4024], ["Al", "8j", 0.2206, 0.3171, 0.4444]]}}, "notes_on_the_results": {"notes": ["The formation energy is relative to hcp Y (ferromagnetic in r²SCAN, unlike the real metal; the moments lower that metal by about 40 meV per Y atom), antiferromagnetic bcc Cr and fcc Al."]}, "run_times": {"relaxation_and_ground_state": ["The learned potential PET-OMat, first guess at the structure, which DFT may not use (39 atoms): 11 s on 4 vCPUs (AMD EPYC).", "r²SCAN single point, 81 runs: from 10 s (39 atoms, 75 k-points, light settings) to 4.0 min (39 atoms, 75 k-points, spin-polarised, light settings) on 16 vCPUs, summing to 83 min.", "r²SCAN relaxation, 8 runs (spin-polarised): from 49 s to 3.4 min (both of those: 39 atoms, 75 k-points, 6 steps) on 16 vCPUs, summing to 16 min.", "r²SCAN single point, 4 runs (39 atoms, 75 k-points, spin-polarised, light settings): 6.9 to 18 min each on 16 vCPUs, summing to 46 min.", "r²SCAN single point with band energies (78 atoms, 80 k-points, bands at 72 k-points, spin-polarised): 3.2 min on 16 vCPUs (AMD EPYC).", "Together these used 40 vCPU-hours."]}}